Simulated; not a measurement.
{"formula": "Ca2Sn3Bi3", "space_group": "P-62m", "property": "electric field gradients and quadrupole couplings", "method": {"name": "r²SCAN+rVV10", "program": "dft", "known_error": "In our tests on 74 crystals, 83 quadrupole couplings of various elements lay typically 10% from the measured ones, and within 25% four times in five, though small ones can be far off."}, "notes": ["The gradients are for atoms at rest. Vzz is the tensor's principal value of largest size. A coupling is the size of eQVzz/h, for the isotope's tabulated quadrupole moment Q (Stone, IAEA, INDC(NDS)-0833, 2021, and for Bi arXiv:2503.19488). The gradients are calculated with harder PAW data than usual, which can change the gradients at elements other than Bi by about a tenth.", "Spin–orbit coupling is left out, which can move the gradients at and beside Sn and Bi. In our tests it moved some heavy elements' by next to nothing, and Bi's in Bi₂Se₃ by over half."], "caution": "Some of these results are doubtful; see the notes after them.", "structure": {"cell": {"a": 8.093, "c": 4.22}, "sites": [["Ca", "2c", "1/3", "2/3", 0], ["Sn", "3f", 0.2165, 0, 0], ["Bi", "3g", 0.6506, 0, 0.5]], "relaxed_in": "r²SCAN+rVV10", "starting_structure": "a calculated one from the Alexandria database"}, "values": {"sites": {"Ca": {"Vzz_1e21_V_per_m2": -0.01}, "Sn": {"Vzz_1e21_V_per_m2": -9.75, "asymmetry": 0.47}, "Bi": {"Vzz_1e21_V_per_m2": -28.0, "asymmetry": 0.79, "Vzz_axis": "at right angles to c", "isotope": "209Bi", "quadrupole_coupling_size_MHz": 286, "highest_NQR_line_MHz": 45.1}}}, "ground_state": {"method": "r²SCAN+rVV10", "program": "dft", "energy_above_hull_meV_per_atom": 103, "magnetic_order": "none"}, "notes_on_the_results": {"notes": ["By Löwdin's projections, Bi's p orbital along the axis of Vzz holds 1.28 electrons, and the two across it 1.14 each on average. These counts move charge from anions to cations, so they compare only between sites with like neighbours, and to about 0.03 electron. In our tests an imbalance of under 0.2 electron followed the gradient poorly.", "At Ca and Sn, a coarser mesh of k-points may change the gradient by up to a quarter, or by 0.04 × 10²¹ V/m² where it is small.", "At Ca the asymmetry comes out as 0.00, and 43Ca's coupling and highest NQR line as 0.0075 and 0.0016 MHz. Only Vzz is given as a value, and it shows only that the gradient is near zero, since in a metal so small a one may be mostly the k-mesh's noise.", "The remaining notes are on the crystal's structure and ground state.", "Spin–orbit coupling takes the ground state's density of states at the Fermi level from 0.34 to 0.42 per eV per atom."]}, "run_times": {"this_property": ["r²SCAN+rVV10 single point with electric field gradients, 2 runs (8 atoms, 800 eV cutoff): 36 s (960 k-points) and 58 s (1,900 k-points) on 16 vCPUs (AMD EPYC).", "r²SCAN+rVV10 single point (8 atoms, 432 k-points): 53 s on 4 vCPUs (Intel Xeon).", "Together these used 29 vCPU-minutes."]}}